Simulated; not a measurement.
{"material": "Sn(100) on ZrO₂(100) (polar orthorhombic hafnia structure)", "family": "metal films on oxides and halides", "design": {"metal": "Sn(100)", "substrate": "o-ZrO2(100)"}, "interface": "Sn(100) on ZrO₂(100) (polar orthorhombic hafnia structure)", "metal_structure": "β-tin", "model": "A clean film on a clean face, at 0 K. It is strained to a common cell with at least six of its atoms to a layer, and never to a smaller one or a multiple of that, even where the two lattices match, so it usually meets the face at many different sites. The work of adhesion is the work to part them, or twice the metal's surface energy if that is less. The contact angle follows from it by the Young–Dupré equation.", "method": "r²SCAN+rVV10 with PAW at 450 eV, in the DFT code. The learned potential PET-MAD searched for the face's reconstruction and the film's placing, and DFT relaxed the lowest that it found, with the ceramic's lower half held and the film's outer layers rigid. There is no dipole correction. Each material's crystal and surface energy, and an insulator's band edges, were calculated once beforehand, and aren't among this design's timed runs.", "check_against_measurements": {"summary": "The work of adhesion was compared with published wetting, mostly read at second hand (Harding 1970, Ogino 1973, Li 1992, Gladkikh 2015, and others). Nearly all is of liquid drops, whose works were divided by 0.78, the median ratio of the liquids' measured tensions to the calculated surface energies. On 46 pairs, changes were 0.73 J/m² off, against 0.84 for predicting none, but changes of substrate alone were no better than predicting none, and Fe, Co and Ni on silica came out about 1 J/m² too low. So the least change is supported only for a change of metal. A single contact angle, fitted to all pairs, does better, at 0.60. Pairs that reacted in the laboratory were left out, though some are allowed here, such as Ti on MgO. The angle was not scored, and the height and the barrier are unchecked. Three pairs that were found later, on Y₂O₃ and BaTiO₃, were missed by 0.4 to 0.6 J/m², and leave those figures nearly as they are. Only 16 of the listed crystals were compared, so the rest are unchecked, as are films of Sb, Bi and compounds.", "properties": {"work of adhesion": {"bar": "missed, with an error in a change of 0.73 J/m² where at most 0.45 was allowed, and 73% of signs right where 80% were needed", "least_change_taken_as_resolved": "0.8 J/m²"}}, "failed": {"a work of adhesion's change between two substrates": "an error in a change of 0.68 J/m², against a bar of 0.45 and 0.60 for predicting no change"}}, "known_limit": "The work to part is the strained film's, while the metal's surface energy is the unstrained one. The contact angle, the cap on the work of adhesion and any interface energy therefore mix the two, and may be biased where the strain changes the film's area by over 5%, as it does in this cell. The size of that bias wasn't calculated.", "warnings": ["To fit the cell, the film is strained by over 7% in one direction, far more than a thick film would hold. The work to part is that strained film's, while the metal's surface energy, which sets the contact angle and caps the work of adhesion, is the unstrained one."], "work_of_adhesion_J_per_m2": 0.54, "work_to_part_J_per_m2": 0.54, "work_to_part_before_sides_relax_J_per_m2": 0.85, "work_to_part_by_PET_MAD_J_per_m2": 0.26, "given_back_as_sides_relax_J_per_m2": {"film": 0.09, "ceramic": 0.22}, "contact_angle_degrees": 95, "metal_surface_energy_J_per_m2": 0.59, "ceramic_surface_energy_mean_of_both_faces_J_per_m2": 1.82, "first_layer_above_highest_ceramic_atom_angstrom": 2.19, "first_layer_to_nearest_ceramic_atom": {"Sn–O": {"least_angstrom": 2.3, "mean_angstrom": 2.81, "film_atoms": 12, "film_atoms_near_the_least": 6, "near_means_within_angstrom": 0.35}, "Sn–Zr": {"least_angstrom": 3.31, "mean_angstrom": 3.62, "film_atoms": 12, "film_atoms_near_the_least": 5, "near_means_within_angstrom": 0.35}}, "in_the_top_angstrom_of_a_cell_of_the_bare_face": "2 O and 1 Zr", "area_angstrom2": 102.9, "film_principal_strains": [0.0226, -0.0937], "angle_as_laid_between_film_shortest_in_plane_bond_and_face_shortest_repeat_degrees": 12.1, "k_mesh": [3, 3, 1], "electron_barrier_with_HSE06_edges_eV": 1.4, "ceramic_HSE06_gap_on_its_mesh_eV": 5.52, "barrier_range_over_the_middle_atoms_eV": 0.26, "barrier_definition": "The bulk's HSE06 conduction edge, lined up on the electrostatic potential at the slab's middle atoms, less the slab's r²SCAN+rVV10 Fermi level. The range is the span of those atoms' line-ups. That span is between single sites of a thin, relaxed slab, and isn't the mean's error. In 173 test designs the innermost atoms alone moved the mean by at most about 0.25 eV.", "bulk_HSE06_and_r2SCAN_edges_seconds_on_16_CPUs": 137, "crystals": ["ZrO₂ is indexed in Pca21, with a = 5.271 Å, b = 5.061 Å, c = 5.084 Å, as DFT relaxed it. It started from the Materials Project's entry mp-556605, which PET-MAD relaxed first."], "structure_relaxed_by_PET_MAD": {"cell_angstrom": [[0.0, 10.169, 0.0], [-10.123, -5.084, 0.0], [0.0, 0.0, 32.297]], "elements": ["O", "O", "O", "O", "O", "O", "O", "O", "Zr", "Zr", "Zr", "Zr", "Zr", "Zr", "Zr", "Zr", "O", "O", "O", "O", "O", "O", "O", "O", "O", "O", "O", "O", "O", "O", "O", "O", "Zr", "Zr", "Zr", "Zr", "Zr", "Zr", "Zr", "Zr", "O", "O", "O", "O", "O", "O", "O", "O", "O", "O", "O", "O", "O", "O", "O", "O", "Zr", "Zr", "Zr", "Zr", "Zr", "Zr", "Zr", "Zr", "O", "O", "O", "O", "O", "O", "O", "O", "O", "O", "O", "O", "O", "O", "O", "O", "Zr", "Zr", "Zr", "Zr", "Zr", "Zr", "Zr", "Zr", "O", "O", "O", "O", "O", "O", "O", "O", "Sn", "Sn", "Sn", "Sn", "Sn", "Sn", "Sn", "Sn", "Sn", "Sn", "Sn", "Sn", "Sn", "Sn", "Sn", "Sn", "Sn", "Sn", "Sn", "Sn", "Sn", "Sn", "Sn", "Sn", "Sn", "Sn", "Sn", "Sn", "Sn", "Sn", "Sn", "Sn", "Sn", "Sn", "Sn", "Sn", "Sn", "Sn", "Sn", "Sn", "Sn", "Sn", "Sn", "Sn", "Sn", "Sn", "Sn", "Sn"], "positions_angstrom": [[-10.093, -3.797, 5.5], [-10.093, 1.287, 5.5], [-5.031, 6.371, 5.5], [-5.031, 1.287, 5.5], [-2.561, 4.002, 5.714], [-2.561, -1.082, 5.714], [-7.622, -1.082, 5.714], [-7.622, 4.002, 5.714], [-3.847, 2.564, 6.45], [-3.847, 7.648, 6.45], [-8.908, -2.521, 6.45], [-8.908, 2.564, 6.45], [-1.223, 5.182, 6.616], [-1.223, 0.098, 6.616], [-6.284, 0.098, 6.616], [-6.284, 5.182, 6.616], [-2.308, 1.661, 7.29], [-2.308, 6.746, 7.29], [-7.37, -3.423, 7.29], [-7.37, 1.661, 7.29], [-4.948, 3.856, 7.591], [-4.948, -1.228, 7.591], [-10.01, -1.228, 7.591], [-10.01, 3.856, 7.591], [-4.946, 1.322, 8.09], [-4.946, 6.406, 8.09], [-10.007, -3.762, 8.09], [-10.007, 1.322, 8.09], [-2.267, 4.3, 8.458], [-2.267, -0.784, 8.458], [-7.329, -0.784, 8.458], [-7.329, 4.3, 8.458], [-1.218, 2.582, 9.055], [-1.218, 7.666, 9.055], [-6.279, -2.502, 9.055], [-6.279, 2.582, 9.055], [-3.898, 5.119, 9.337], [-3.898, 0.035, 9.337], [-8.959, 0.035, 9.337], [-8.959, 5.119, 9.337], [-2.884, 1.831, 9.902], [-2.884, 6.916, 9.902], [-7.946, -3.253, 9.902], [-7.946, 1.831, 9.902], [-0.193, 3.814, 10.425], [-0.193, 8.898, 10.425], [-5.254, -1.271, 10.425], [-5.254, 3.814, 10.425], [-0.193, 1.271, 10.615], [-0.193, 6.356, 10.615], [-5.254, 6.356, 10.615], [-5.254, 1.271, 10.615], [-2.845, 4.303, 11.112], [-2.85, -0.777, 11.106], [-7.954, -0.722, 11.154], [-7.949, 4.366, 11.157], [-3.912, 2.577, 11.662], [-3.89, 7.656, 11.668], [-8.928, -2.535, 11.668], [-8.938, 2.549, 11.66], [-1.178, 5.059, 11.956], [-1.165, -0.031, 11.95], [-6.279, 0.033, 11.962], [-6.288, 5.154, 11.969], [-2.372, 1.592, 12.66], [-2.306, 6.721, 12.608], [-7.26, -3.245, 12.563], [-7.294, 1.812, 12.562], [-4.968, 3.89, 12.958], [-4.957, -1.225, 12.961], [-10.0, -1.317, 13.011], [-9.981, 3.769, 13.01], [-4.969, 1.342, 13.388], [-4.946, 6.411, 13.474], [-10.03, -3.876, 13.406], [-9.986, 1.204, 13.451], [-2.341, 4.129, 13.693], [-2.295, -0.984, 13.648], [-7.331, -0.799, 13.82], [-7.35, 4.304, 13.831], [-1.222, 2.567, 14.31], [-1.227, 7.605, 14.306], [-6.293, -2.436, 14.444], [-6.337, 2.641, 14.356], [-3.863, 5.076, 14.548], [-3.753, 0.089, 14.404], [-8.907, -0.032, 14.727], [-8.955, 5.074, 14.706], [-2.474, 1.373, 15.4], [-2.494, 6.439, 15.382], [-7.862, -3.463, 15.13], [-7.719, 1.539, 15.237], [-10.362, -1.271, 15.609], [-10.359, 3.771, 15.608], [-4.81, -1.145, 15.542], [-4.831, 3.591, 15.517], [-9.381, 6.41, 17.835], [-10.892, 3.75, 17.791], [-12.736, 1.327, 17.759], [-17.717, 3.742, 17.612], [-14.423, -1.436, 17.798], [-16.24, 6.376, 18.016], [-12.554, 6.358, 17.801], [-14.46, 3.965, 17.764], [-15.816, 1.264, 17.421], [-10.939, 9.04, 17.796], [-17.72, -1.106, 17.668], [-19.27, -3.776, 17.874], [-11.104, 8.806, 20.946], [-12.781, 6.238, 20.856], [-14.472, 3.72, 20.953], [-9.388, 1.171, 20.806], [-16.069, 1.194, 20.506], [-17.814, -1.302, 20.716], [-19.329, 1.407, 20.775], [-10.841, 3.944, 20.949], [-12.536, 1.431, 20.855], [-17.608, 3.908, 20.682], [-14.202, -1.122, 20.926], [-15.927, 6.514, 20.892], [-9.491, 6.061, 23.864], [-11.178, 3.518, 23.864], [-12.865, 0.976, 23.864], [-17.926, 3.518, 23.864], [-14.552, -1.566, 23.864], [-16.239, 6.061, 23.864], [-12.443, 6.696, 23.864], [-14.13, 4.154, 23.864], [-15.817, 1.612, 23.864], [-10.756, 9.238, 23.864], [-17.504, -0.93, 23.864], [-19.192, -3.472, 23.864], [-11.178, 8.603, 26.797], [-12.865, 6.061, 26.797], [-14.552, 3.518, 26.797], [-9.491, 0.976, 26.797], [-16.239, 0.976, 26.797], [-17.926, -1.566, 26.797], [-19.192, 1.612, 26.797], [-10.756, 4.154, 26.797], [-12.443, 1.612, 26.797], [-17.504, 4.154, 26.797], [-14.13, -0.93, 26.797], [-15.817, 6.696, 26.797]]}, "structure_relaxed_by_DFT": {"cell_angstrom": [[0.0, 10.169, 0.0], [-10.123, -5.084, 0.0], [0.0, 0.0, 32.297]], "elements": ["O", "O", "O", "O", "O", "O", "O", "O", "Zr", "Zr", "Zr", "Zr", "Zr", "Zr", "Zr", "Zr", "O", "O", "O", "O", "O", "O", "O", "O", "O", "O", "O", "O", "O", "O", "O", "O", "Zr", "Zr", "Zr", "Zr", "Zr", "Zr", "Zr", "Zr", "O", "O", "O", "O", "O", "O", "O", "O", "O", "O", "O", "O", "O", "O", "O", "O", "Zr", "Zr", "Zr", "Zr", "Zr", "Zr", "Zr", "Zr", "O", "O", "O", "O", "O", "O", "O", "O", "O", "O", "O", "O", "O", "O", "O", "O", "Zr", "Zr", "Zr", "Zr", "Zr", "Zr", "Zr", "Zr", "O", "O", "O", "O", "O", "O", "O", "O", "Sn", "Sn", "Sn", "Sn", "Sn", "Sn", "Sn", "Sn", "Sn", "Sn", "Sn", "Sn", "Sn", "Sn", "Sn", "Sn", "Sn", "Sn", "Sn", "Sn", "Sn", "Sn", "Sn", "Sn", "Sn", "Sn", "Sn", "Sn", "Sn", "Sn", "Sn", "Sn", "Sn", "Sn", "Sn", "Sn", "Sn", "Sn", "Sn", "Sn", "Sn", "Sn", "Sn", "Sn", "Sn", "Sn", "Sn", "Sn"], "positions_angstrom": [[-10.093, -3.797, 5.5], [-10.093, 1.287, 5.5], [-5.031, 6.371, 5.5], [-5.031, 1.287, 5.5], [-2.561, 4.002, 5.714], [-2.561, -1.082, 5.714], [-7.622, -1.082, 5.714], [-7.622, 4.002, 5.714], [-3.847, 2.564, 6.45], [-3.847, 7.648, 6.45], [-8.908, -2.521, 6.45], [-8.908, 2.564, 6.45], [-1.223, 5.182, 6.616], [-1.223, 0.098, 6.616], [-6.284, 0.098, 6.616], [-6.284, 5.182, 6.616], [-2.308, 1.661, 7.29], [-2.308, 6.746, 7.29], [-7.37, -3.423, 7.29], [-7.37, 1.661, 7.29], [-4.948, 3.856, 7.591], [-4.948, -1.228, 7.591], [-10.01, -1.228, 7.591], [-10.01, 3.856, 7.591], [-4.946, 1.322, 8.09], [-4.946, 6.406, 8.09], [-10.007, -3.762, 8.09], [-10.007, 1.322, 8.09], [-2.267, 4.3, 8.458], [-2.267, -0.784, 8.458], [-7.329, -0.784, 8.458], [-7.329, 4.3, 8.458], [-1.218, 2.582, 9.055], [-1.218, 7.666, 9.055], [-6.279, -2.502, 9.055], [-6.279, 2.582, 9.055], [-3.898, 5.119, 9.337], [-3.898, 0.035, 9.337], [-8.959, 0.035, 9.337], [-8.959, 5.119, 9.337], [-2.884, 1.831, 9.902], [-2.884, 6.916, 9.902], [-7.946, -3.253, 9.902], [-7.946, 1.831, 9.902], [-0.193, 3.814, 10.425], [-0.193, 8.898, 10.425], [-5.254, -1.271, 10.425], [-5.254, 3.814, 10.425], [-0.193, 1.271, 10.615], [-0.193, 6.356, 10.615], [-5.254, 6.356, 10.615], [-5.254, 1.271, 10.615], [-2.851, 4.322, 11.091], [-2.856, -0.759, 11.084], [-7.954, -0.715, 11.121], [-7.95, 4.37, 11.122], [-3.921, 2.585, 11.696], [-3.9, 7.664, 11.699], [-8.94, -2.526, 11.699], [-8.954, 2.553, 11.691], [-1.2, 5.078, 11.986], [-1.186, -0.009, 11.976], [-6.295, 0.044, 11.987], [-6.302, 5.159, 11.98], [-2.358, 1.632, 12.638], [-2.27, 6.782, 12.573], [-7.256, -3.233, 12.527], [-7.293, 1.83, 12.533], [-4.956, 3.916, 12.933], [-4.94, -1.198, 12.94], [-9.996, -1.284, 12.986], [-9.974, 3.808, 12.985], [-4.967, 1.357, 13.369], [-4.927, 6.43, 13.431], [-10.021, -3.836, 13.396], [-9.971, 1.236, 13.437], [-2.331, 4.169, 13.696], [-2.289, -0.949, 13.653], [-7.328, -0.798, 13.781], [-7.337, 4.316, 13.798], [-1.202, 2.616, 14.345], [-1.206, 7.642, 14.327], [-6.254, -2.415, 14.447], [-6.314, 2.67, 14.374], [-3.888, 5.095, 14.574], [-3.756, 0.117, 14.426], [-8.893, -0.02, 14.712], [-8.935, 5.108, 14.685], [-2.475, 1.405, 15.382], [-2.478, 6.464, 15.352], [-7.819, -3.458, 15.108], [-7.681, 1.531, 15.221], [-10.323, -1.238, 15.583], [-10.304, 3.796, 15.577], [-4.835, -1.123, 15.508], [-4.814, 3.562, 15.467], [-9.493, 6.551, 17.79], [-10.681, 3.699, 17.844], [-12.695, 1.532, 17.741], [-17.621, 3.662, 17.61], [-14.218, -1.471, 17.927], [-16.229, 6.518, 18.024], [-12.522, 6.185, 17.777], [-14.59, 4.007, 17.823], [-15.646, 1.142, 17.287], [-11.106, 9.127, 17.888], [-17.718, -1.021, 17.691], [-19.217, -3.895, 17.844], [-11.11, 9.078, 20.905], [-12.56, 6.264, 20.828], [-14.488, 3.989, 20.889], [-9.147, 1.205, 20.794], [-15.806, 1.216, 20.383], [-17.781, -1.032, 20.684], [-19.622, 1.404, 20.75], [-10.872, 3.691, 20.908], [-12.794, 1.428, 20.827], [-17.63, 3.647, 20.63], [-14.253, -1.38, 20.899], [-16.215, 6.495, 20.916], [-9.511, 6.075, 23.852], [-11.198, 3.533, 23.852], [-12.885, 0.991, 23.852], [-17.946, 3.533, 23.852], [-14.572, -1.552, 23.852], [-16.259, 6.075, 23.852], [-12.463, 6.71, 23.852], [-14.15, 4.168, 23.852], [-15.838, 1.626, 23.852], [-10.776, 9.253, 23.852], [-17.525, -0.916, 23.852], [-19.212, -3.458, 23.852], [-11.198, 8.617, 26.785], [-12.885, 6.075, 26.785], [-14.572, 3.533, 26.785], [-9.511, 0.991, 26.785], [-16.259, 0.991, 26.785], [-17.946, -1.552, 26.785], [-19.212, 1.626, 26.785], [-10.776, 4.168, 26.785], [-12.464, 1.626, 26.785], [-17.525, 4.168, 26.785], [-14.151, -0.916, 26.785], [-15.838, 6.71, 26.785]]}, "run_times": ["search of a film's placings with PET-MAD (144 atoms): 154 s on 16 vCPUs (AMD EPYC).", "r²SCAN+rVV10 relaxation of a slab, 5 runs (48 to 144 atoms): 82 to 875 s each on 16 vCPUs (AMD EPYC, Intel Xeon).", "r²SCAN+rVV10 levels of a slab (144 atoms): 118 s on 16 vCPUs (AMD EPYC)."]}